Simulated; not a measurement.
{"property": "core-level binding energies and their shifts (XPS)", "surface": "bare anatase TiO₂(101)", "species": "C4F6 (hexafluorobutadiene), after a reaction on the surface. 2 of its F are each bonded to 1 Ti of the surface. It has rearranged. Within the adsorbate 1 C–C bond formed.", "structure_from": "r²SCAN+rVV10 in our DFT code relaxed it, after a search with a learned potential. That search was for the whole adsorbate and met this product on the way, so other products may lie lower, and the barrier to it wasn't calculated. In that functional it lies at -1.10 eV from the clean slab and the free adsorbate.", "series": ["Core levels of the products of the adsorption of the fluorocarbons on bare anatase TiO₂(101), changing the carbon frame", "Core levels of the products of the adsorption of C4F6 on bare oxides, changing the oxide"], "slab": "The slab was cut from the bulk crystal, with 4 corrugated layers, of which the lowest is held. Its back is bare and relaxed. Here its cell has 96 O, 48 Ti, 6 F and 4 C in all, on 1.16 nm², which makes 0.86 of the added species per nm².", "definition": "A binding energy is the energy that takes one electron out of that atom's core shell, with the other electrons relaxed and the nuclei held, as in the main line of an X-ray photoelectron spectrum (XPS). It counts from the clean face's vacuum level, with the substrate's own lines held where they are on the clean face, as spectra are aligned in practice. A measured spectrum counts from the sample's Fermi level, and so lies several eV lower, so it's the distances between the lines here, the substrate's included, that compare with one. A shift is this line less the other, so that a positive one is a higher binding energy. Its initial-state part is the change in the depth of the shell's Kohn–Sham level without a hole, and its final-state part is the rest, which is negative where the hole is better screened. Satellites, multiplets and vibrations are left out.", "method": "Plane-wave PAW DFT in VASP 6.6.1, in r²SCAN, HSE06 and PBEsol, all on that one structure, with a cutoff of 450 eV, real-space projectors, Gaussian smearing of 0.05 eV, the Γ point, and the Coulomb kernel cut off across the vacuum. The PAW files are O, Ti_sv, F and C. Each energy is the difference of two self-consistent total energies, with and without the hole (ΔSCF). The hole is spherical and has no spin, and the rest of the core is frozen. The runs have no spin. The electron leaves the slab. Our own classical correction turns the thin slab, with a hole in every cell, into a thick solid with one hole. It treats the hole as a charge in a layered dielectric (after Komsa and Pasquarello, Phys. Rev. Lett. 110, 095505, 2013), whose permittivity is the slab's own answer to a field in r²SCAN. With a hole the bands' fillings are held, with few or no empty bands, so VASP's warnings of too few bands and of their order are expected. The energy is minimised until a step gains under 3 meV, or for at most 16 steps (twice, if those still gain over 30), in PBEsol from the ground state's orbitals, and then in each other functional from the last one's. That aims at the state which grows out of the ground state, though where the hole pulls an empty level down, electrons can drift into it. Charges are Bader's, from critic2, and count the hole's own. They're only a rough guide to a shift, since a hole makes its atom's basin swell, and the border between two atoms of one element moves easily. So a species' gain of Bader electrons overstates what the hole draws from the slab, most of all where its atom is bonded to the surface. A bond here is a distance within about 0.4 Å of the sum of two covalent radii.", "scale": "The calculation gives only differences, so each functional is made to match one measured line of each element, which no shift depends on: F 1s at 694.31 eV in HF gas (as given by Beach, 1985); C 1s at 290.84 eV in CH4 gas (as given by Wang and Chong, 2025); Ti 2p3/2 at 453.8 eV from the Fermi level in titanium (as given by the X-Ray Data Booklet), with HSE06 made to match r²SCAN on TiCl4 gas instead; O 1s at 539.9 eV in H2O gas (as given by Ozaki et al., 2016). ", "known_errors": "Our lab check was on OH, water and small molecules on oxides, half of them on TiO₂. r²SCAN missed 14 measured shifts between two lines of one element in one sample by 0.30 eV on average, or 11% of their mean size (HSE06 by 0.31 eV and PBEsol by 0.29 eV), and by 1.1 at most, and had the right sign in 14 of the 14 of 0.2 eV or more. It missed 4 distances between lines of unlike elements by 0.34 eV on average, or 0.16% (HSE06 by 0.26 eV and PBEsol by 0.53 eV), and by 0.5 at most. That met our own marks. It had no case like this one, with such a species on this sort of substrate, so these values' errors may be larger. A transition metal's own line in a compound is less sure: r²SCAN missed 6 measured shifts of Ti, Cr, Fe and Co between gases by 0.45 eV on average, or 18% (HSE06 by 0.30 eV). The scale of Ti is set in a metallic crystal, and carries over to other materials less well. On such scales r²SCAN's binding energies of gases were off from measurements by -0.1 to +0.1 eV for Sn, -1.2 to -0.3 eV for Ti, -1.1 to -0.3 eV for Cr, +0.3 to +0.4 eV for Fe and +0.2 to +0.9 eV for Co (at most 0.3%), and no other element was tested. A distance between such a line and another element's has that error too, and shifts between like compounds should be surer. On the molecules by which we chose the PAW files, r²SCAN's shifts differed on average from those of all-electron PySCF, whose whole core relaxes, by 0.03 eV for F (3%; 8 molecules; 0.01 eV in the final-state part alone), 0.05 eV for C (1%; 10 molecules; 0.03 eV in the final-state part alone), 0.09 eV for Ti (3%; 3 molecules; 0.10 eV in the final-state part alone) and 0.03 eV for O (2%; 8 molecules; 0.05 eV in the final-state part alone). In tests on a few insulators and semiconductors, a line moved by 0.03 eV on average and 0.16 at most with the holes twice as far apart, at the same coverage (21 holes, in PBEsol); by 0.03 eV on average and 0.10 at most with a thicker slab (9 holes, in PBEsol); by 0.01 eV on average and 0.08 at most with a finer k-mesh (15 holes, in PBEsol); by 0.03 eV on average and 0.13 at most with a cutoff of 600 eV and exact projectors (9 holes, in r²SCAN). Between our thin slabs of one compound, the distance of the substrate's own lines from each other varies by up to about 0.4 eV (0.7 in SrTiO₃). No shift of a surface species from a free molecule was checked against measurements, and such a one also has the error of the face's vacuum level. The lines are for this coverage, and include the field of the species in the other cells. In three PBEsol tests outside metals, a quarter of the coverage moved a line by 0.14 to 0.37 eV, or 14 to 27% of the species' change to the vacuum level. A line also depends on its structure: bonds 0.02 Å shorter moved one molecule's Hf 4f by 0.22 eV.", "substrate": {"about": "Its own lines are of a hole on one atom near the clean slab's middle, which is only 6 Å under its outermost atoms, moved by their initial-state shifts to the mean of that element's atoms there.", "binding_energy_eV": {"Ti 2p3/2": {"r²SCAN": 463.4, "HSE06": 463.7, "PBEsol": 462.98}, "O 1s": {"r²SCAN": 535.58, "HSE06": 535.64, "PBEsol": 535.67}}, "electronic_permittivity_in_the_slab's_middle_in_r²SCAN": 5.3, "change_of_the_vacuum_level_from_the_clean_face's_in_r²SCAN_eV": -0.23}, "lines": [{"line": "F 1s", "atom": "F1", "which_is": "F in C4F6, bonded to C, and to Ti of the surface", "atoms_like_it_with_itself": 1, "bond_lengths_ang": {"C": [1.38], "surface Ti": [2.46]}, "height_over_the_clean_face's_outermost_heavy_atom_ang": 1.4, "binding_energy_eV": {"r²SCAN": 693.43, "HSE06": 693.5, "PBEsol": 693.29}, "shifts": [{"from": "free C4F6's F bonded to C (the mean of 4 such atoms, at 694.78 eV in r²SCAN)", "eV": {"r²SCAN": -1.35, "HSE06": -1.33, "PBEsol": -1.47}, "initial-state_part_in_r²SCAN_eV": 0.12, "final-state_part_in_r²SCAN_eV": -1.47}], "in_r²SCAN": {"bader_charge_without_and_with_the_hole_e": [-0.67, 0.04], "species'_gain_of_bader_electrons_with_the_hole": 0.06, "correction_for_the_hole's_images_already_included_eV": 3.64}}, {"line": "F 1s", "atom": "F2", "which_is": "F in C4F6, bonded to C, and to Ti of the surface", "atoms_like_it_with_itself": 1, "bond_lengths_ang": {"C": [1.32], "surface Ti": [2.55]}, "height_over_the_clean_face's_outermost_heavy_atom_ang": 1.5, "binding_energy_eV": {"r²SCAN": 694.35, "HSE06": 694.43, "PBEsol": 694.23}, "shifts": [{"from": "free C4F6's F bonded to C (the mean of 2 such atoms, at 693.71 eV in r²SCAN)", "eV": {"r²SCAN": 0.64, "HSE06": 0.66, "PBEsol": 0.54}, "initial-state_part_in_r²SCAN_eV": 1.93, "final-state_part_in_r²SCAN_eV": -1.29}], "in_r²SCAN": {"bader_charge_without_and_with_the_hole_e": [-0.68, 0.04], "species'_gain_of_bader_electrons_with_the_hole": 0.08, "correction_for_the_hole's_images_already_included_eV": 3.64}}, {"line": "C 1s", "atom": "C3", "which_is": "C in C4F6, bonded to F and 2 C", "atoms_like_it_with_itself": 2, "bond_lengths_ang": {"F": [1.32], "C": [1.34, 1.49]}, "height_over_the_clean_face's_outermost_heavy_atom_ang": 2.1, "binding_energy_eV": {"r²SCAN": 294.16, "HSE06": 294.38, "PBEsol": 294.05}, "shifts": [{"from": "free C4F6's C bonded to 2 C and F", "eV": {"r²SCAN": -0.01, "HSE06": 0.05, "PBEsol": -0.05}, "initial-state_part_in_r²SCAN_eV": 1.21, "final-state_part_in_r²SCAN_eV": -1.22}], "in_r²SCAN": {"bader_charge_without_and_with_the_hole_e": [0.69, -0.37], "species'_gain_of_bader_electrons_with_the_hole": 0.08, "correction_for_the_hole's_images_already_included_eV": 3.76}}, {"line": "F 1s", "atom": "F4", "which_is": "F in C4F6, bonded to C", "atoms_like_it_with_itself": 3, "bond_lengths_ang": {"C": [1.34]}, "height_over_the_clean_face's_outermost_heavy_atom_ang": 2.8, "binding_energy_eV": {"r²SCAN": 693.49, "HSE06": 693.55, "PBEsol": 693.4}, "shifts": [{"from": "free C4F6's F bonded to C (the mean of 4 such atoms, at 694.78 eV in r²SCAN)", "eV": {"r²SCAN": -1.29, "HSE06": -1.28, "PBEsol": -1.36}, "initial-state_part_in_r²SCAN_eV": -0.38, "final-state_part_in_r²SCAN_eV": -0.91}], "in_r²SCAN": {"bader_charge_without_and_with_the_hole_e": [-0.66, 0.07], "species'_gain_of_bader_electrons_with_the_hole": 0.05, "range_of_the_like_atoms'_initial-state_shifts_from_this_one_eV": [0.0, 0.23], "correction_for_the_hole's_images_already_included_eV": 3.84}}, {"line": "F 1s", "atom": "F5", "which_is": "F in C4F6, bonded to C", "atoms_like_it_with_itself": 1, "bond_lengths_ang": {"C": [1.3]}, "height_over_the_clean_face's_outermost_heavy_atom_ang": 3.0, "binding_energy_eV": {"r²SCAN": 694.38, "HSE06": 694.45, "PBEsol": 694.31}, "shifts": [{"from": "free C4F6's F bonded to C (the mean of 2 such atoms, at 693.71 eV in r²SCAN)", "eV": {"r²SCAN": 0.67, "HSE06": 0.69, "PBEsol": 0.61}, "initial-state_part_in_r²SCAN_eV": 1.59, "final-state_part_in_r²SCAN_eV": -0.92}], "in_r²SCAN": {"bader_charge_without_and_with_the_hole_e": [-0.65, 0.07], "species'_gain_of_bader_electrons_with_the_hole": 0.06, "correction_for_the_hole's_images_already_included_eV": 3.8}}, {"line": "C 1s", "atom": "C6", "which_is": "C in C4F6, bonded to 2 F and 2 C", "atoms_like_it_with_itself": 2, "bond_lengths_ang": {"F": [1.34, 1.35], "C": [1.5, 1.57]}, "height_over_the_clean_face's_outermost_heavy_atom_ang": 3.2, "binding_energy_eV": {"r²SCAN": 296.38, "HSE06": 296.67, "PBEsol": 296.17}, "shifts": [{"from": "free C4F6's C bonded to 2 F and C", "eV": {"r²SCAN": 0.29, "HSE06": 0.4, "PBEsol": 0.2}, "initial-state_part_in_r²SCAN_eV": 0.86, "final-state_part_in_r²SCAN_eV": -0.57}], "in_r²SCAN": {"bader_charge_without_and_with_the_hole_e": [1.31, 0.33], "species'_gain_of_bader_electrons_with_the_hole": 0.06, "range_of_the_like_atoms'_initial-state_shifts_from_this_one_eV": [0.0, 0.17], "correction_for_the_hole's_images_already_included_eV": 3.84}}, {"line": "Ti 2p3/2", "atom": "Ti7", "which_is": "surface Ti bonded to 5 O, and to F of the species", "atoms_like_it_with_itself": 2, "bond_lengths_ang": {"O": [1.78, 1.83, 1.96, 1.97, 2.02], "species F": [2.55]}, "height_over_the_clean_face's_outermost_heavy_atom_ang": -0.9, "binding_energy_eV": {"r²SCAN": 463.27, "HSE06": 463.52, "PBEsol": 462.87}, "shifts": [{"from": "the substrate's own line", "eV": {"r²SCAN": -0.13, "HSE06": -0.18, "PBEsol": -0.11}, "initial-state_part_in_r²SCAN_eV": -0.37, "final-state_part_in_r²SCAN_eV": 0.24}], "in_r²SCAN": {"bader_charge_without_and_with_the_hole_e": [2.27, 2.07], "correction_for_the_hole's_images_already_included_eV": 3.09}}], "agreement_of_the_functionals": {"shifts_whose_sign_they_agree_on": 6, "shifts_whose_sign_they_disagree_on": 0, "other_shifts_within_0.1_eV_of_zero_in_one_or_more": 1, "their_mean_span": "0.11 eV, or 18% of the shifts' mean size"}, "clean_face's_top_atoms'_binding_energies_in_r²SCAN_eV": ["Ti bonded to 5 O, 0.9 Å deep: 463.26", "Ti bonded to 6 O, 1.4 Å deep: 463.46"], "structure": {"about": "In Å, with z along the outward normal. The atoms with lines are numbered, and the rest of the species and the slab's nearest atoms follow.", "cell_ang": [[11.325, 0.0, 0.0], [0.0, 10.247, 0.0], [0.0, 0.0, 28.0]], "atoms": ["F1 0.00 0.00 0.00", "F2 3.27 0.20 0.12", "C3 2.23 0.73 0.74", "F4 -0.41 2.22 1.47", "F5 2.69 2.97 1.58", "C6 0.64 1.49 1.85", "Ti7 3.65 1.04 -2.26", "F 0.83 -0.98 1.75", "C 0.88 0.16 1.05", "C 2.00 1.89 1.37", "F 0.53 1.30 3.19", "O 3.67 2.00 -3.75", "O 3.61 2.65 -1.38", "O 5.53 0.54 -2.03", "O 1.75 0.56 -2.11", "O 3.64 -0.91 -2.81", "Ti -0.15 1.04 -2.23", "Ti 3.63 3.83 -2.79", "O -0.10 2.66 -1.38", "O -2.03 0.54 -2.04", "O -0.14 -0.91 -2.83", "Ti 5.53 -1.30 -2.80", "Ti 1.75 -1.29 -2.83", "O 1.75 -2.45 -1.40", "O -2.02 -2.47 -1.39"]}, "run_times": ["the ground state of a slab in VASP, in PBEsol and then r²SCAN and then HSE06, with its answer to a field (154 atoms): 3,583 s on 16 vCPUs (AMD EPYC).", "a core hole of a slab in VASP, in PBEsol and then r²SCAN and then HSE06, 7 runs (154 atoms): 1,980 to 3,339 s each on 16 vCPUs (AMD EPYC, Intel Xeon)."]}